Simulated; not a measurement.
{"formula": "LaRu2", "space_group": "P6_3/mmc", "property": "Mössbauer parameters", "of": {"nucleus": "99Ru"}, "method": {"name": "r²SCAN", "program": "dft", "known_error": "In our tests its isomer shifts missed 11 measured ones by 0.06 mm/s on average, of a range of 1.9."}, "notes": ["The parameters are for atoms at rest. Velocities are for the γ ray of 89.4 keV. The coupling is eQVzz, for the excited level's tabulated quadrupole moment Q of +231 mb (Stone, IAEA, INDC(NDS)-0833, 2021). A site's number counts its element's sites in the structure's order.", "The isomer shift is against Ru metal, from the density at the nucleus by a straight line that is fitted to the measured shifts of 11 sites. Four of those are complex ions, which we calculated in salts of our own choice. We haven't compared this nucleus's calculated couplings with measured ones."], "values": {"sites": {"Ru1": {"isomer_shift_mm_per_s": -0.02, "quadrupole_coupling_mm_per_s": -0.45, "Vzz_1e21_V_per_m2": -5.81, "asymmetry": 0, "Vzz_axis": "along c"}, "Ru2": {"isomer_shift_mm_per_s": 0.13, "quadrupole_coupling_mm_per_s": 0.21, "Vzz_1e21_V_per_m2": 2.73, "asymmetry": 0.14, "Vzz_axis": "along c"}}, "mean_isomer_shift_mm_per_s": 0.09}, "structure": {"cell": {"a": 5.304, "c": 9.275}, "sites": [["La", "4f", "1/3", "2/3", 0.0695], ["Ru", "2a", 0, 0, 0], ["Ru", "6h", 0.8313, 0.6626, 0.25]], "relaxed_in": "r²SCAN", "starting_structure": "a calculated one from the Open Quantum Materials Database"}, "ground_state": {"method": "r²SCAN", "program": "dft", "energy_above_hull_meV_per_atom": 38, "magnetic_order": "none"}, "notes_on_the_results": {"notes": ["At Ru2, a coarser mesh of k-points changes the quadrupole coupling by 0.03 mm/s.", "By Löwdin's projections, Ru1's d orbitals hold 7.31 electrons, and dxy + dx²−y² − (dxz + dyz)/2 − dz² is +0.31, with z along the axis of Vzz; Ru2's d orbitals hold 7.27 electrons, and dxy + dx²−y² − (dxz + dyz)/2 − dz² is −0.02, with z along the axis of Vzz. These counts move charge from anions to cations, so they compare only between sites with like neighbours, and to about 0.03 electron. A positive imbalance makes Vzz more positive, but uneven p orbitals, which aren't counted, often outweigh it."]}, "run_times": {"this_property": ["r²SCAN single point with electric field gradients (12 atoms, 1,008 k-points): 16 s on 16 vCPUs (Intel Xeon).", "r²SCAN single point with electric field gradients (12 atoms, 600 k-points): 48 s on 4 vCPUs (Intel Xeon).", "r²SCAN single point (12 atoms, 600 k-points): 54 s on 4 vCPUs (Intel Xeon).", "Together these used 11 vCPU-minutes."]}}